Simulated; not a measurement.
{"material": "amorphous MgO on SiGe₃", "family": "amorphous insulators on silicon, germanium and other cubic channels", "design": {"channel": "SiGe3", "host": "Mg", "guest": null, "share": 0.4, "nitrogen": 0}, "what": "one periodic stack of amorphous MgO and SiGe₃(001), with two interfaces", "formula": "Mg78Ge64O94Si24", "method": "A stack is periodic, with two abrupt interfaces on SiGe₃(001), and has no native oxide, interlayer, hydrogen or fixed charge. The insulator has just enough extra anions to take the electrons of the faces' cut bonds. The channel is an unstrained, ordered cell of eight atoms, and not a random alloy. The insulator was melted and quenched between the faces by the learned potential PET-MAD, with every mass set to 25 u, under restraints that keep the channel whole, its back bonds free of anions, the anions apart and the film unpolarised. Then r²SCAN relaxed it for up to about eight steps at one k-point, with the channel's inner planes held, and lined up the two sides by the potentials at their atoms. The insulator's edges are medians over 6 cells of the glass alone, which PET-MAD quenched and r²SCAN relaxed. They are from PBE0 with 1/ε∞ of exact exchange, in one snapshot of PET-MAD's zero-point and 300 K vibrations. The channel's edges are HSE06's at r²SCAN's lattice, with the valence edge raised as spin–orbit coupling raises r²SCAN's. The code is our DFT code, but for the channel's lattice and spin–orbit shift and the glass's ε∞, which are VASP's.", "check_against_measurements": {"summary": "This method failed its check, against internal photoemission from one group on 12 channels and photoemission from seven groups on silicon. Between channels, a change in the insulator's conduction edge over the channel's valence edge was 0.68 eV off (root mean square), where 0.5 was allowed and predicting no change gives 0.70. A change of insulator was 0.69 eV off for electrons, against 0.64, and 0.87 for holes, against 0.92. Without silica, both were about twice as far off as predicting no change. Against internal photoemission, the conduction edges of insulators other than silica lay 0.5 eV too low on silicon, on average, and 0.5 eV too high on germanium. Barriers for holes were 0.7 eV too high on average, and Al₂O₃'s and HfO₂'s on silicon 0.9 to 2.3 eV too high. Nine of the alloy channels weren't compared, SiGe among them. The channel's gap, which the barrier for electrons subtracts, is unchecked, as are the density, the permittivity and the bonds.", "properties": {}}, "caveats": ["The potential feels no long-range field, and it sets where the ions near the interface end up, and so the interface's dipole. Melting eight pairs again in r²SCAN moved their mean barriers by up to 0.7 eV, and the standard errors leave that out.", "A stack has a gap if r²SCAN gives it over 0.3 eV at its one k-point. The others are averaged in, and the mean is unsound if they are the majority.", "By our own rule, a cell is partly crystallised if its cations' strongest Bragg peak is over half a perfect crystal's. Glassy ones have 0.15 to 0.4 of it, and some lie between.", "The hybrid's gaps of these glasses can miss those of real films by about 2 eV either way. Silica's is 9.9 eV against a measured 8.9 (Afanas'ev and Stesmans, 2000)."], "this_stack": {"electron_barrier_ev": 1.148, "hole_barrier_ev": 3.695, "r2scan_gap_at_one_k_point_ev": 1.1}, "mean_of_all_stacks": {"electron_barrier_ev": 1.862, "hole_barrier_ev": 2.981, "percent_with_a_gap": 100.0}, "partly_crystallised": false, "strongest_bragg_peak_of_the_cations": 0.245, "mean_atom_of_the_channel_faces": {"bonds_to_insulator_anions": 2.188, "bonds_to_insulator_cations": 0.312, "bonds_along_the_face": 0.0, "share_with_under_four_bonds": 0.0}, "largest_force_left_ev_angstrom": 0.076, "quench_ps": 14.4, "structure_from_learned_potential": {"lattice_angstrom": [[11.229, 0.0, 0.0], [0.0, 11.229, 0.0], [0.0, 0.0, 32.133]], "sites_fractional": [["Ge", 0.0039, 0.9861, 0.4491], ["Ge", 0.2676, 0.2728, 0.4503], ["Ge", 0.0154, 0.5078, 0.4211], ["Ge", 0.2258, 0.7297, 0.4332], ["Ge", 0.5126, 0.0069, 0.43], ["Ge", 0.7273, 0.213, 0.4348], ["Ge", 0.4868, 0.5024, 0.4365], ["Ge", 0.7834, 0.7717, 0.4319], ["Ge", 0.3674, 0.1343, 0.3954], ["Ge", 0.3703, 0.6247, 0.3889], ["Ge", 0.8812, 0.1091, 0.394], ["Ge", 0.8789, 0.6334, 0.3844], ["Si", 0.1393, 0.3619, 0.3895], ["Si", 0.126, 0.8871, 0.3945], ["Si", 0.6271, 0.3752, 0.3964], ["Si", 0.6331, 0.8738, 0.3899], ["Si", 0.2518, 0.0031, 0.351], ["Si", 0.2482, 0.4951, 0.3479], ["Si", 0.752, 0.9995, 0.3487], ["Si", 0.7463, 0.4977, 0.3505], ["Ge", 0.9986, 0.2463, 0.3502], ["Ge", 0.0105, 0.7624, 0.3474], ["Ge", 0.5008, 0.2542, 0.3511], ["Ge", 0.5029, 0.7514, 0.3492], ["Ge", 0.1264, 0.1236, 0.3058], ["Ge", 0.3736, 0.3764, 0.3058], ["Ge", 0.1264, 0.6236, 0.3058], ["Ge", 0.3736, 0.8764, 0.3058], ["Ge", 0.6264, 0.1236, 0.3058], ["Ge", 0.8736, 0.3764, 0.3058], ["Ge", 0.6264, 0.6236, 0.3058], ["Ge", 0.8736, 0.8764, 0.3058], ["Ge", 0.0014, 0.9986, 0.2611], ["Ge", 0.2486, 0.2514, 0.2611], ["Ge", 0.0014, 0.4986, 0.2611], ["Ge", 0.2486, 0.7514, 0.2611], ["Ge", 0.5014, 0.9986, 0.2611], ["Ge", 0.7486, 0.2514, 0.2611], ["Ge", 0.5014, 0.4986, 0.2611], ["Ge", 0.7486, 0.7514, 0.2611], ["Ge", 0.3736, 0.1236, 0.2174], ["Ge", 0.3736, 0.6236, 0.2174], ["Ge", 0.8736, 0.1236, 0.2174], ["Ge", 0.8736, 0.6236, 0.2174], ["Si", 0.1264, 0.3764, 0.2174], ["Si", 0.1264, 0.8764, 0.2174], ["Si", 0.6264, 0.3764, 0.2174], ["Si", 0.6264, 0.8764, 0.2174], ["Si", 0.2486, 0.9986, 0.1747], ["Si", 0.2486, 0.4986, 0.1747], ["Si", 0.7486, 0.9986, 0.1747], ["Si", 0.7486, 0.4986, 0.1747], ["Ge", 0.0014, 0.2514, 0.1747], ["Ge", 0.0014, 0.7514, 0.1747], ["Ge", 0.5014, 0.2514, 0.1747], ["Ge", 0.5014, 0.7514, 0.1747], ["Ge", 0.1264, 0.1236, 0.131], ["Ge", 0.3736, 0.3764, 0.131], ["Ge", 0.1264, 0.6236, 0.131], ["Ge", 0.3736, 0.8764, 0.131], ["Ge", 0.6264, 0.1236, 0.131], ["Ge", 0.8736, 0.3764, 0.131], ["Ge", 0.6264, 0.6236, 0.131], ["Ge", 0.8736, 0.8764, 0.131], ["Ge", 0.9971, 0.0089, 0.0849], ["Ge", 0.2476, 0.2508, 0.086], ["Ge", 0.9964, 0.5087, 0.0873], ["Ge", 0.2471, 0.7536, 0.0857], ["Ge", 0.5083, 0.9993, 0.0831], ["Ge", 0.7516, 0.2489, 0.0863], ["Ge", 0.502, 0.5039, 0.0851], ["Ge", 0.7437, 0.7572, 0.0836], ["Ge", 0.3749, 0.1229, 0.0412], ["Ge", 0.3733, 0.631, 0.041], ["Ge", 0.855, 0.1139, 0.0382], ["Ge", 0.8692, 0.6298, 0.0414], ["Si", 0.1256, 0.3888, 0.0467], ["Si", 0.1308, 0.8878, 0.0431], ["Si", 0.6375, 0.3846, 0.0438], ["Si", 0.6418, 0.8902, 0.0333], ["Si", 0.2683, 0.9853, 0.9972], ["Si", 0.2672, 0.4823, 0.0025], ["Si", 0.7686, 0.9413, 0.9698], ["Si", 0.7703, 0.4866, 0.9971], ["Ge", 0.9752, 0.2813, 0.0088], ["Ge", 0.9909, 0.7741, 0.0024], ["Ge", 0.4946, 0.2723, 0.0037], ["Ge", 0.4848, 0.7774, 0.9979], ["Mg", 0.4928, 0.8142, 0.8201], ["O", 0.8684, 0.7, 0.8825], ["O", 0.3054, 0.1753, 0.4929], ["Mg", 0.5122, 0.467, 0.7262], ["O", 0.3299, 0.1499, 0.7551], ["Mg", 0.2757, 0.034, 0.797], ["Mg", 0.1622, 0.3621, 0.8558], ["Mg", 0.3136, 0.2989, 0.7862], ["Mg", 0.9474, 0.7818, 0.6838], ["O", 0.2821, 0.7226, 0.486], ["Mg", 0.5722, 0.7375, 0.7356], ["O", 0.0739, 0.8285, 0.7242], ["O", 0.4316, 0.9561, 0.7948], ["O", 0.8537, 0.0437, 0.7441], ["Mg", 0.449, 0.7619, 0.4973], ["Mg", 0.2563, 0.8232, 0.8508], ["Mg", 0.975, 0.5181, 0.6631], ["Mg", 0.8155, 0.8351, 0.8478], ["O", 0.96, 0.7007, 0.5423], ["O", 0.9268, 0.3051, 0.5418], ["O", 0.8742, 0.3923, 0.9814], ["O", 0.4811, 0.0984, 0.6879], ["O", 0.9348, 0.9577, 0.6654], ["O", 0.4344, 0.2279, 0.8303], ["Mg", 0.4627, 0.6385, 0.6499], ["Mg", 0.1428, 0.1716, 0.9268], ["Mg", 0.1209, 0.0433, 0.5311], ["O", 0.8589, 0.6035, 0.7122], ["O", 0.9404, 0.683, 0.6354], ["Mg", 0.1867, 0.8125, 0.5285], ["O", 0.8762, 0.8821, 0.4571], ["Mg", 0.398, 0.056, 0.5251], ["Mg", 0.0268, 0.7748, 0.593], ["Mg", 0.248, 0.2885, 0.5397], ["Mg", 0.4448, 0.4482, 0.5233], ["O", 0.7882, 0.257, 0.4823], ["O", 0.3677, 0.8866, 0.9784], ["O", 0.9663, 0.2153, 0.638], ["Mg", 0.7624, 0.2008, 0.7448], ["O", 0.0564, 0.4765, 0.6055], ["Mg", 0.3628, 0.1457, 0.8761], ["O", 0.9987, 0.1133, 0.4856], ["O", 0.7093, 0.5451, 0.9567], ["Mg", 0.0446, 0.1854, 0.7687], ["O", 0.3405, 0.5211, 0.6341], ["O", 0.3114, 0.6011, 0.7272], ["O", 0.7195, 0.8619, 0.9305], ["O", 0.2819, 0.4862, 0.8352], ["O", 0.5318, 0.6698, 0.7886], ["Mg", 0.5748, 0.8688, 0.8974], ["O", 0.0834, 0.9039, 0.4903], ["Mg", 0.8507, 0.1415, 0.5285], ["O", 0.7784, 0.5294, 0.5457], ["Mg", 0.1559, 0.6093, 0.833], ["Mg", 0.0985, 0.2769, 0.6747], ["Mg", 0.9211, 0.1237, 0.6909], ["Mg", 0.9783, 0.9295, 0.7666], ["Mg", 0.7307, 0.5968, 0.6653], ["O", 0.7554, 0.6844, 0.4759], ["O", 0.6163, 0.6301, 0.6149], ["Mg", 0.0706, 0.0418, 0.8536], ["Mg", 0.1245, 0.5958, 0.9216], ["O", 0.467, 0.4726, 0.9018], ["Mg", 0.6244, 0.9497, 0.5136], ["O", 0.1252, 0.6062, 0.447], ["Mg", 0.3667, 0.5844, 0.7865], ["O", 0.3812, 0.2407, 0.5776], ["O", 0.05, 0.4786, 0.8812], ["Mg", 0.0575, 0.4302, 0.7598], ["O", 0.7478, 0.1661, 0.6813], ["Mg", 0.8914, 0.5414, 0.8597], ["O", 0.7424, 0.2021, 0.5774], ["O", 0.2517, 0.2592, 0.6508], ["Mg", 0.6989, 0.0349, 0.5853], ["O", 0.6643, 0.9288, 0.6314], ["Mg", 0.9172, 0.8682, 0.5236], ["O", 0.624, 0.1002, 0.4545], ["Mg", 0.9549, 0.3533, 0.9181], ["O", 0.4394, 0.4212, 0.7791], ["Mg", 0.6435, 0.4679, 0.9036], ["Mg", 0.0288, 0.047, 0.6158], ["O", 0.8111, 0.4098, 0.8899], ["O", 0.6227, 0.9017, 0.7217], ["O", 0.5763, 0.785, 0.5375], ["O", 0.8106, 0.4594, 0.6338], ["O", 0.6544, 0.3516, 0.7361], ["O", 0.9057, 0.8917, 0.9751], ["Mg", 0.6185, 0.139, 0.9232], ["Mg", 0.5609, 0.2957, 0.7887], ["O", 0.2396, 0.5102, 0.9539], ["O", 0.7118, 0.1501, 0.87], ["Mg", 0.9013, 0.6633, 0.7711], ["O", 0.0977, 0.4364, 0.6991], ["Mg", 0.7974, 0.4504, 0.7488], ["Mg", 0.2726, 0.4736, 0.689], ["O", 0.8096, 0.5438, 0.8016], ["O", 0.9391, 0.4643, 0.4664], ["O", 0.5495, 0.0594, 0.5534], ["Mg", 0.75, 0.9809, 0.6822], ["O", 0.5788, 0.6078, 0.6976], ["O", 0.3711, 0.4081, 0.4618], ["Mg", 0.9049, 0.5639, 0.5876], ["O", 0.6274, 0.6396, 0.8769], ["Mg", 0.9962, 0.8001, 0.9056], ["Mg", 0.0254, 0.3095, 0.5891], ["Mg", 0.8606, 0.0855, 0.8965], ["Mg", 0.8874, 0.5942, 0.5026], ["O", 0.0419, 0.7085, 0.9563], ["O", 0.6194, 0.3994, 0.8352], ["O", 0.2773, 0.9556, 0.5506], ["Mg", 0.5585, 0.2319, 0.5738], ["O", 0.195, 0.731, 0.5836], ["O", 0.5195, 0.2584, 0.9491], ["O", 0.2476, 0.0045, 0.8629], ["O", 0.3686, 0.3762, 0.9949], ["Mg", 0.5814, 0.2513, 0.684], ["O", 0.4362, 0.8143, 0.635], ["Mg", 0.3478, 0.9376, 0.9168], ["O", 0.134, 0.1798, 0.5702], ["Mg", 0.5764, 0.0688, 0.8367], ["Mg", 0.6534, 0.6335, 0.5221], ["O", 0.4217, 0.3535, 0.694], ["O", 0.06, 0.5954, 0.7807], ["Mg", 0.1797, 0.7009, 0.7495], ["O", 0.2835, 0.471, 0.5431], ["Mg", 0.6525, 0.4677, 0.598], ["O", 0.1963, 0.9936, 0.6384], ["Mg", 0.4872, 0.0537, 0.7489], ["Mg", 0.7328, 0.6889, 0.9229], ["Mg", 0.9834, 0.3009, 0.4861], ["O", 0.0946, 0.0317, 0.794], ["O", 0.2659, 0.7285, 0.8017], ["O", 0.6498, 0.9005, 0.836], ["Mg", 0.3994, 0.352, 0.6297], ["O", 0.9397, 0.9423, 0.8736], ["O", 0.5096, 0.5849, 0.4853], ["Mg", 0.2653, 0.1371, 0.6083], ["Mg", 0.6463, 0.5727, 0.8214], ["Mg", 0.3614, 0.3756, 0.9331], ["Mg", 0.7222, 0.9516, 0.7748], ["O", 0.4139, 0.8034, 0.877], ["Mg", 0.7539, 0.3031, 0.8498], ["Mg", 0.4639, 0.6447, 0.9016], ["O", 0.1412, 0.7257, 0.8794], ["O", 0.9081, 0.3102, 0.7548], ["Mg", 0.7874, 0.2749, 0.6321], ["O", 0.5275, 0.7377, 0.9474], ["O", 0.0085, 0.1854, 0.8835], ["O", 0.7643, 0.0752, 0.95], ["O", 0.0171, 0.9382, 0.5699], ["Mg", 0.5186, 0.9417, 0.6661], ["O", 0.0467, 0.2642, 0.9607], ["O", 0.084, 0.1373, 0.7111], ["O", 0.4925, 0.0346, 0.8974], ["O", 0.2267, 0.0357, 0.9515], ["Mg", 0.4397, 0.4067, 0.8468], ["Mg", 0.215, 0.5548, 0.5928], ["Mg", 0.3387, 0.1975, 0.6983], ["O", 0.1559, 0.345, 0.4845], ["Mg", 0.2158, 0.5137, 0.4903], ["Mg", 0.1202, 0.9743, 0.6922], ["O", 0.5882, 0.3899, 0.5451], ["O", 0.2617, 0.2705, 0.8979], ["O", 0.5846, 0.3262, 0.6286], ["O", 0.8514, 0.8247, 0.7864], ["Mg", 0.7601, 0.3563, 0.5331], ["O", 0.6306, 0.1266, 0.7789], ["Mg", 0.2862, 0.8672, 0.6066], ["O", 0.4718, 0.9316, 0.4773], ["O", 0.7842, 0.9784, 0.5346], ["O", 0.1411, 0.3109, 0.7954], ["Mg", 0.5856, 0.7954, 0.5988]]}, "structure_after_r2scan": {"lattice_angstrom": [[11.229, 0.0, 0.0], [0.0, 11.229, 0.0], [0.0, 0.0, 32.133]], "sites_fractional": [["Ge", 0.0005, 0.9718, 0.4507], ["Ge", 0.2686, 0.2556, 0.4501], ["Ge", 0.0145, 0.5021, 0.4227], ["Ge", 0.2255, 0.7201, 0.4345], ["Ge", 0.515, 0.9995, 0.4315], ["Ge", 0.7237, 0.2076, 0.4347], ["Ge", 0.4802, 0.4909, 0.4363], ["Ge", 0.7797, 0.7624, 0.4336], ["Ge", 0.3693, 0.1241, 0.3962], ["Ge", 0.3693, 0.6195, 0.3896], ["Ge", 0.8796, 0.104, 0.3953], ["Ge", 0.8783, 0.628, 0.3862], ["Si", 0.1377, 0.3582, 0.3902], ["Si", 0.1263, 0.8801, 0.3966], ["Si", 0.6255, 0.3709, 0.3971], ["Si", 0.6336, 0.8692, 0.3909], ["Si", 0.2487, 0.9991, 0.3512], ["Si", 0.2452, 0.4924, 0.3477], ["Si", 0.7515, 0.9977, 0.3488], ["Si", 0.7448, 0.4957, 0.3503], ["Ge", 0.9958, 0.2438, 0.3502], ["Ge", 0.0083, 0.7594, 0.3482], ["Ge", 0.4985, 0.2513, 0.3512], ["Ge", 0.5017, 0.7491, 0.3493], ["Ge", 0.1264, 0.1236, 0.3058], ["Ge", 0.3736, 0.3764, 0.3058], ["Ge", 0.1264, 0.6236, 0.3058], ["Ge", 0.3736, 0.8764, 0.3058], ["Ge", 0.6264, 0.1236, 0.3058], ["Ge", 0.8736, 0.3764, 0.3058], ["Ge", 0.6264, 0.6236, 0.3058], ["Ge", 0.8736, 0.8764, 0.3058], ["Ge", 0.0014, 0.9986, 0.2611], ["Ge", 0.2486, 0.2514, 0.2611], ["Ge", 0.0014, 0.4986, 0.2611], ["Ge", 0.2486, 0.7514, 0.2611], ["Ge", 0.5014, 0.9986, 0.2611], ["Ge", 0.7486, 0.2514, 0.2611], ["Ge", 0.5014, 0.4986, 0.2611], ["Ge", 0.7486, 0.7514, 0.2611], ["Ge", 0.3736, 0.1236, 0.2174], ["Ge", 0.3736, 0.6236, 0.2174], ["Ge", 0.8736, 0.1236, 0.2174], ["Ge", 0.8736, 0.6236, 0.2174], ["Si", 0.1264, 0.3764, 0.2174], ["Si", 0.1264, 0.8764, 0.2174], ["Si", 0.6264, 0.3764, 0.2174], ["Si", 0.6264, 0.8764, 0.2174], ["Si", 0.2486, 0.9986, 0.1747], ["Si", 0.2486, 0.4986, 0.1747], ["Si", 0.7486, 0.9986, 0.1747], ["Si", 0.7486, 0.4986, 0.1747], ["Ge", 0.0014, 0.2514, 0.1747], ["Ge", 0.0014, 0.7514, 0.1747], ["Ge", 0.5014, 0.2514, 0.1747], ["Ge", 0.5014, 0.7514, 0.1747], ["Ge", 0.1264, 0.1236, 0.131], ["Ge", 0.3736, 0.3764, 0.131], ["Ge", 0.1264, 0.6236, 0.131], ["Ge", 0.3736, 0.8764, 0.131], ["Ge", 0.6264, 0.1236, 0.131], ["Ge", 0.8736, 0.3764, 0.131], ["Ge", 0.6264, 0.6236, 0.131], ["Ge", 0.8736, 0.8764, 0.131], ["Ge", 0.9951, 0.0079, 0.0856], ["Ge", 0.2465, 0.2506, 0.087], ["Ge", 0.996, 0.5068, 0.0881], ["Ge", 0.246, 0.752, 0.0867], ["Ge", 0.5062, 0.9978, 0.0841], ["Ge", 0.7524, 0.2468, 0.087], ["Ge", 0.4995, 0.5029, 0.0863], ["Ge", 0.743, 0.7543, 0.0847], ["Ge", 0.3677, 0.1169, 0.0425], ["Ge", 0.3653, 0.6227, 0.0422], ["Ge", 0.8489, 0.1062, 0.0386], ["Ge", 0.8624, 0.6206, 0.0422], ["Si", 0.1196, 0.3822, 0.0474], ["Si", 0.1225, 0.8798, 0.0443], ["Si", 0.63, 0.3771, 0.0458], ["Si", 0.6336, 0.8814, 0.0351], ["Si", 0.2608, 0.9761, 0.9998], ["Si", 0.2606, 0.4736, 0.0039], ["Si", 0.7547, 0.9237, 0.9725], ["Si", 0.762, 0.4732, 0.9993], ["Ge", 0.9714, 0.2713, 0.0104], ["Ge", 0.9834, 0.7635, 0.0037], ["Ge", 0.4874, 0.2646, 0.0058], ["Ge", 0.4771, 0.766, 0.0005], ["Mg", 0.4745, 0.7937, 0.8223], ["O", 0.8541, 0.6758, 0.8839], ["O", 0.312, 0.1625, 0.4935], ["Mg", 0.4982, 0.4425, 0.7286], ["O", 0.3112, 0.1184, 0.754], ["Mg", 0.258, 0.0084, 0.7979], ["Mg", 0.1563, 0.3524, 0.8561], ["Mg", 0.3027, 0.27, 0.7841], ["Mg", 0.9477, 0.7798, 0.6809], ["O", 0.2854, 0.7214, 0.4862], ["Mg", 0.5487, 0.7137, 0.737], ["O", 0.0634, 0.8162, 0.7252], ["O", 0.4205, 0.9437, 0.8006], ["O", 0.8312, 0.0147, 0.7422], ["Mg", 0.4525, 0.7483, 0.4953], ["Mg", 0.2409, 0.8054, 0.8533], ["Mg", 0.9643, 0.4997, 0.6654], ["Mg", 0.7996, 0.8082, 0.8479], ["O", 0.949, 0.6826, 0.545], ["O", 0.9207, 0.2908, 0.5427], ["O", 0.8665, 0.3796, 0.9846], ["O", 0.4749, 0.0782, 0.6895], ["O", 0.9288, 0.9474, 0.6654], ["O", 0.4153, 0.2069, 0.8307], ["Mg", 0.4534, 0.6175, 0.6506], ["Mg", 0.1274, 0.1529, 0.9275], ["Mg", 0.1119, 0.0255, 0.5329], ["O", 0.8424, 0.5614, 0.7148], ["O", 0.9419, 0.6655, 0.638], ["Mg", 0.1899, 0.8013, 0.5295], ["O", 0.8718, 0.8713, 0.4596], ["Mg", 0.3957, 0.0419, 0.5272], ["Mg", 0.0248, 0.7541, 0.5932], ["Mg", 0.2427, 0.2675, 0.5399], ["Mg", 0.4381, 0.4306, 0.5224], ["O", 0.7866, 0.2467, 0.4826], ["O", 0.3605, 0.8778, 0.9822], ["O", 0.957, 0.1998, 0.6388], ["Mg", 0.7475, 0.1766, 0.7464], ["O", 0.0499, 0.4584, 0.6074], ["Mg", 0.3441, 0.1242, 0.8763], ["O", 0.9921, 0.096, 0.4881], ["O", 0.6971, 0.5256, 0.9586], ["Mg", 0.035, 0.1702, 0.7706], ["O", 0.3305, 0.5013, 0.6355], ["O", 0.2975, 0.585, 0.7289], ["O", 0.7071, 0.8382, 0.9345], ["O", 0.2701, 0.4813, 0.8391], ["O", 0.515, 0.6494, 0.7911], ["Mg", 0.5621, 0.8456, 0.8994], ["O", 0.08, 0.8876, 0.4923], ["Mg", 0.8437, 0.126, 0.5288], ["O", 0.7699, 0.513, 0.5469], ["Mg", 0.1404, 0.5976, 0.8331], ["Mg", 0.0909, 0.259, 0.6744], ["Mg", 0.9097, 0.1094, 0.6909], ["Mg", 0.9604, 0.9102, 0.7667], ["Mg", 0.7153, 0.5661, 0.6688], ["O", 0.7508, 0.6751, 0.4781], ["O", 0.6084, 0.6108, 0.618], ["Mg", 0.0506, 0.0203, 0.8551], ["Mg", 0.1093, 0.5777, 0.9224], ["O", 0.452, 0.4512, 0.9035], ["Mg", 0.6213, 0.9303, 0.5173], ["O", 0.126, 0.5976, 0.4498], ["Mg", 0.3505, 0.5661, 0.788], ["O", 0.3751, 0.2198, 0.5783], ["O", 0.0357, 0.4573, 0.8828], ["Mg", 0.0451, 0.4129, 0.7606], ["O", 0.7375, 0.152, 0.6825], ["Mg", 0.8769, 0.5175, 0.861], ["O", 0.7355, 0.1866, 0.5784], ["O", 0.2427, 0.2342, 0.6505], ["Mg", 0.6963, 0.018, 0.5884], ["O", 0.6584, 0.9101, 0.6345], ["Mg", 0.9129, 0.8512, 0.5251], ["O", 0.6188, 0.1, 0.4559], ["Mg", 0.9429, 0.3288, 0.9178], ["O", 0.4218, 0.4001, 0.7812], ["Mg", 0.6275, 0.4451, 0.9055], ["Mg", 0.0224, 0.0305, 0.6169], ["O", 0.7962, 0.3863, 0.8918], ["O", 0.5985, 0.879, 0.7251], ["O", 0.5702, 0.7663, 0.5396], ["O", 0.802, 0.4415, 0.6343], ["O", 0.6392, 0.3277, 0.739], ["O", 0.8936, 0.882, 0.9795], ["Mg", 0.6007, 0.1199, 0.9241], ["Mg", 0.5466, 0.2738, 0.791], ["O", 0.2303, 0.5011, 0.9555], ["O", 0.6924, 0.1285, 0.8709], ["Mg", 0.8835, 0.6389, 0.7707], ["O", 0.0882, 0.4156, 0.7008], ["Mg", 0.7832, 0.4239, 0.752], ["Mg", 0.2619, 0.457, 0.6904], ["O", 0.7943, 0.5223, 0.8041], ["O", 0.9445, 0.4541, 0.469], ["O", 0.5452, 0.0386, 0.5573], ["Mg", 0.7384, 0.9662, 0.686], ["O", 0.5631, 0.5831, 0.7001], ["O", 0.3668, 0.3949, 0.4622], ["Mg", 0.8976, 0.546, 0.589], ["O", 0.611, 0.6198, 0.8797], ["Mg", 0.9796, 0.7794, 0.9053], ["Mg", 0.0187, 0.2928, 0.5897], ["Mg", 0.8386, 0.0603, 0.897], ["Mg", 0.8805, 0.5795, 0.5039], ["O", 0.03, 0.6969, 0.9572], ["O", 0.6031, 0.3786, 0.8376], ["O", 0.2726, 0.9465, 0.5544], ["Mg", 0.5522, 0.2145, 0.5749], ["O", 0.1928, 0.7135, 0.5838], ["O", 0.5111, 0.244, 0.9517], ["O", 0.2275, 0.9849, 0.8651], ["O", 0.3608, 0.3671, 0.9964], ["Mg", 0.571, 0.2327, 0.6849], ["O", 0.4288, 0.7938, 0.637], ["Mg", 0.335, 0.9182, 0.9197], ["O", 0.126, 0.1616, 0.5713], ["Mg", 0.5559, 0.0431, 0.8374], ["Mg", 0.6477, 0.6171, 0.5226], ["O", 0.4069, 0.3311, 0.6962], ["O", 0.0456, 0.5785, 0.7813], ["Mg", 0.1655, 0.6854, 0.75], ["O", 0.2762, 0.4515, 0.5433], ["Mg", 0.6443, 0.451, 0.598], ["O", 0.1911, 0.9743, 0.6412], ["Mg", 0.4747, 0.0284, 0.7504], ["Mg", 0.7209, 0.6667, 0.9243], ["Mg", 0.9778, 0.2851, 0.4866], ["O", 0.0748, 0.0138, 0.7955], ["O", 0.251, 0.7184, 0.8024], ["O", 0.6348, 0.876, 0.8387], ["Mg", 0.3882, 0.3316, 0.6303], ["O", 0.9197, 0.919, 0.874], ["O", 0.5062, 0.5697, 0.4857], ["Mg", 0.2595, 0.1128, 0.6072], ["Mg", 0.6308, 0.5527, 0.8237], ["Mg", 0.3451, 0.357, 0.9346], ["Mg", 0.7043, 0.926, 0.7761], ["O", 0.397, 0.7833, 0.8799], ["Mg", 0.7377, 0.2811, 0.8511], ["Mg", 0.4464, 0.6234, 0.9044], ["O", 0.1244, 0.7077, 0.8804], ["O", 0.8927, 0.2845, 0.7603], ["Mg", 0.779, 0.2593, 0.6327], ["O", 0.5096, 0.7211, 0.9498], ["O", 0.9869, 0.1596, 0.8872], ["O", 0.7455, 0.0551, 0.9512], ["O", 0.0132, 0.9188, 0.5719], ["Mg", 0.5096, 0.9217, 0.6673], ["O", 0.0424, 0.2555, 0.9621], ["O", 0.0694, 0.1248, 0.7131], ["O", 0.4754, 0.015, 0.8996], ["O", 0.2161, 0.0226, 0.9541], ["Mg", 0.4228, 0.3885, 0.8476], ["Mg", 0.2079, 0.5361, 0.5931], ["Mg", 0.3293, 0.1725, 0.6976], ["O", 0.1521, 0.3203, 0.4844], ["Mg", 0.2071, 0.4878, 0.4899], ["Mg", 0.1137, 0.965, 0.6948], ["O", 0.58, 0.3725, 0.5458], ["O", 0.2466, 0.2526, 0.8987], ["O", 0.5746, 0.3105, 0.6301], ["O", 0.8364, 0.801, 0.7871], ["Mg", 0.7534, 0.3407, 0.5336], ["O", 0.6163, 0.1036, 0.7808], ["Mg", 0.2802, 0.8491, 0.6087], ["O", 0.4766, 0.9206, 0.4788], ["O", 0.7804, 0.9617, 0.5375], ["O", 0.1336, 0.2961, 0.7965], ["Mg", 0.5794, 0.7762, 0.601]]}, "definitions": "The barrier for holes is the channel's valence edge less the insulator's, and that for electrons is the insulator's conduction edge less the channel's. By our own rule, the glass's valence edge passes over one filled level for every 20 anions, which in oxides usually puts it 0.2 to 0.7 eV under the highest, and with nitrogen can put it further. Its conduction edge passes over up to as many empty levels that are spread over fewer than ten atoms.", "run_times": ["r²SCAN and HSE06 on the channel's crystal in our DFT code (8 atoms): 227 s on 16 vCPUs (AMD EPYC).", "melt, quench and vibrations of the glass with PET-MAD, 6 runs (132 atoms): 2,167 to 2,276 s each on 4 vCPUs (AMD EPYC).", "r²SCAN relaxation of the glass in our DFT code, 6 runs (132 atoms): 111 to 925 s each on 16 vCPUs (AMD EPYC, Intel Xeon).", "levels of the glass in our DFT code, once with HSE06 and twice with dielectric-dependent PBE0, 6 runs (132 atoms): 323 to 548 s each on 16 vCPUs (AMD EPYC).", "melt and quench of the insulator on the channel with PET-MAD, 10 runs (260 atoms): 792 to 1,871 s each on 16 vCPUs (AMD EPYC, Intel Xeon).", "r²SCAN relaxation of the stack in our DFT code, 10 runs (260 atoms): 180 to 629 s each on 16 vCPUs (AMD EPYC, Intel Xeon)."]}